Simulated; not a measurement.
{"formula": "C2H7GdO8S", "space_group": "P-1", "property": "effective masses", "method": {"name": "r²SCAN+rVV10 without spin–orbit coupling or phonons, as the bare bands' conductivity masses, averaged over each edge's carriers at 300 K", "program": "The DFT code and BoltzTraP2 26.3.1"}, "notes": ["A carrier's mass is the harmonic mean over directions.", "The distance to the next band is the least at one k-point, among the states within 0.1 eV of the edge.", "A density-of-states mass is that of one band with both spins which would hold as many carriers.", "Spin–orbit coupling on its heavy atoms can change the masses markedly.", "The moments are held in their order, which a real crystal may have lost at 300 K. Another order, even of nearly the same energy, can halve or double a heavy mass.", "Values are capped at 50 mₑ. A heavier mass is only rough, and the interpolation's noise can make it far too light.", "Coordinates of k are in the reciprocal axes of the conventional cell.", "The remaining notes are on the crystal's structure and ground state.", "The gap in r²SCAN+rVV10 is typically 20 to 30% too narrow, by our tests.", "r²SCAN+rVV10 can choose the wrong magnetic order, or give one to a crystal that really has none."], "caution": "Some of these results are doubtful; see the notes after them.", "values": {"electron_mass_mₑ": "over 50", "electron_masses_by_direction_mₑ": {"at 8° from b": 25, "at 9° from a": "over 50", "normal to the ab plane": "over 50"}, "electron_mass_within_layers_mₑ": 43, "electron_density_of_states_mass_mₑ": 18, "effective_density_of_conduction_states_at_300_K_per_cm3": 1.9e+21, "conduction_bottom_at": "zone-boundary point k = (0, 0.5, 0.5)", "distance_to_the_next_conduction_band_of_its_spin_eV": 0.0, "distance_to_the_conduction_bottom_of_the_other_spin_eV": 0.68, "hole_mass_mₑ": 24, "hole_masses_by_direction_mₑ": {"at 12° from a": 13, "at 14° from c": 32, "at 8° from the normal to the ac plane": "over 50"}, "hole_mass_within_layers_mₑ": 21, "hole_density_of_states_mass_mₑ": 15, "effective_density_of_valence_states_at_300_K_per_cm3": 1.4e+21, "valence_top_at": "near k = (−0.28, 0.21, 0.62)", "distance_to_the_next_valence_band_of_its_spin_eV": 0.0, "distance_to_the_valence_top_of_the_other_spin_eV": 0.03}, "structure": {"cell": {"a": 6.693, "b": 6.812, "c": 8.557, "alpha": 68.32, "beta": 89.84, "gamma": 72.83}, "sites": [["Gd", "2i", 0.1185, 0.1477, 0.1323], ["H", "2i", 0.0724, 0.5206, 0.7108], ["H", "2i", 0.1155, 0.2962, 0.4268], ["H", "2i", 0.1759, 0.8188, 0.5069], ["H", "2i", 0.4036, 0.8159, 0.4486], ["H", "2i", 0.485, 0.3135, 0.2804], ["H", "2i", 0.4139, 0.4716, 0.8381], ["H", "2i", 0.4531, 0.5514, 0.3354], ["C", "2i", 0.2614, 0.6148, 0.1147], ["C", "2i", 0.4574, 0.4915, 0.2336], ["O", "2i", -0.0032, 0.6811, 0.6589], ["O", "2i", 0.1624, 0.9722, 0.7368], ["O", "2i", 0.1722, 0.8196, 0.0809], ["O", "2i", 0.1811, 0.5199, 0.0401], ["O", "2i", 0.21, 0.2406, 0.8457], ["O", "2i", 0.2524, 0.8747, 0.4119], ["O", "2i", 0.3166, 0.2502, 0.5743], ["O", "2i", 0.4885, 0.0513, 0.1681], ["S", "2i", 0.3005, 0.1014, 0.7473]], "relaxed_in": "r²SCAN+rVV10", "starting_structure": "a calculated one from the Materials Project"}, "ground_state": {"method": "r²SCAN+rVV10", "program": "dft", "energy_above_hull_meV_per_atom": 31, "magnetic_order": "ferromagnetic", "kind_of_order_is_decided_in_this_method": false}, "notes_on_the_results": {"notes": ["Electrons, whose edge lies at the zone-boundary point k = (0, 0.5, 0.5): 25.2 mₑ at 8° from b, 150 at 9° from a and 2100 normal to the ab plane, with a harmonic mean of 64. Within the layers the mass runs from 25.2 mₑ at 8° from b to 150 at 9° from a, with a harmonic mean of 43.3, or 33.5 with the heavier counted as 50. Their density-of-states mass, that of one band with both spins which would hold as many carriers as all their valleys do, is 17.9 mₑ. At the edge's own wavevector, the next band of its spin lies 0.05 eV higher. Among the states within 0.1 eV of the edge, that vertical distance falls to zero. The other spin's edge lies about 0.68 eV higher.", "Holes, whose edge lies at a point near k = (−0.28, 0.21, 0.62): 12.6 mₑ at 12° from a, 32.2 at 14° from c and 64 at 8° from the normal to the ac plane, with a harmonic mean of 23.8. Within the layers the mass runs from 12.9 mₑ at 3° from a to 51 at 14° from b, with a harmonic mean of 20.6, or 20.5 with the heavier counted as 50. Their density-of-states mass, that of one band with both spins which would hold as many carriers as all their valleys do, is 14.8 mₑ. At the edge's own wavevector, the next band of its spin lies 0.12 eV lower. Among the states within 0.1 eV of the edge, that vertical distance falls to zero. The other spin's edge lies about 0.03 eV lower.", "HSE06 puts the conduction bottom at Γ, so the electrons' masses may differ from these.", "The conduction bottom may be gadolinium's empty 4f level, as it chiefly was in 13 of the 29 crystals with Gd and a gap over 4 eV whose edges we analysed. The electrons' masses then depend strongly on where that level falls, and in one repeat a second code's was nearly three times as heavy.", "The interpolation failed our checks on a uniform k-mesh of 175 points, so these masses are from one of 432, with any finer points near the band edges.", "A check of the slopes at some points suggests that the interpolation makes the electrons about 8% too heavy.", "The remaining notes are on the crystal's structure and ground state.", "The magnetic order is undecided, since the lowest states are too close to rank with confidence."], "on_the_method": {"known_error": "We have no test on magnets or on bands as narrow as its electrons' and holes', whose masses depend strongly on the functional, and whose real carriers often hop as small polarons."}}, "run_times": {"this_property": ["r²SCAN+rVV10 single point with band energies, 15 runs (38 atoms, 120 k-points, spin-polarised): from 28 s (bands at 1 k-point) to 81 s (bands at 320 k-points) on 16 vCPUs (AMD EPYC), summing to 15 min.", "BoltzTraP2, band interpolation and Boltzmann transport (38 atoms, 26 bands, 354 irreducible k-points): 6 s on 4 vCPUs (AMD EPYC).", "BoltzTraP2, band interpolation and Boltzmann transport (38 atoms, 26 bands, 1,754 irreducible k-points): 29 s on 32 vCPUs (AMD EPYC).", "Together these used 4.1 vCPU-hours."]}}